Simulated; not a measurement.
{"formula": "Ba2SrO3", "space_group": "Immm", "property": "point defect", "of": {"defect": "Sr vacancy"}, "method": {"name": "r²SCAN supercell at one k-point, searched from several starting structures in PBEsol, corrected for its size, and set against HSE06's band edges", "program": "VASP 6.6.1, with our DFT code for the band edges and the permittivity, and pydefect 0.10.1 for the correction", "known_error": "This sort of defect wasn't checked systematically, but donors' levels deeper than 0.1 eV were 0.4 eV from measured ones on average, and anion vacancies' 0.6 eV, and localised holes were up to 0.8 eV too deep; formation energies were 0.5 eV off for Schottky and Frenkel pairs, nearly all in halides, and a like calculation of neutral oxygen vacancies was 0.8 eV off."}, "notes": ["Charges from +2 to −2 were calculated, in a supercell of 54 atoms whose images lie 11.4 Å apart. There, at one mean-value k-point, away from Γ, VASP relaxed 17 defect structures with PBEsol, and then, with r²SCAN, the best at each charge that the defect held. A relaxation stops, often at its first step in the second functional, once it is predicted to gain under 4 meV more in the first or 8 meV in the second, and that gain is counted. One that runs out of steps may have up to 50 meV left. The size correction (after Kumagai and Oba) uses a static permittivity of 35 to 44 by axis.", "At a charge of 0 or above, the vacancy's holes can bond the anions around it in many ways. So further starting structures brought those anions together, or moved one towards the empty site. The most promising new structures, if any, were also relaxed in r²SCAN, and count where it finds them clearly lower. A still lower one isn't ruled out.", "The remaining notes are on the crystal's structure and ground state.", "The gap in r²SCAN is typically 20 to 30% too narrow, by our tests."], "caution": "Some of these results are doubtful; see the notes after them.", "values": {"host_band_gap_eV": 3.54, "stable_charges": [0, -1, -2], "further_charges_may_be_stable": true, "transition_levels": [{"charges": "0/-1", "above_valence_band_eV": null, "below_conduction_band_eV": null}, {"charges": "-1/-2", "above_valence_band_eV": 0.88, "below_conduction_band_eV": 2.67}], "formation_energy_with_fermi_level_at_valence_band_top_eV": {"0": null, "-1": 3.15, "-2": 4.03}, "formation_energy_with_fermi_level_in_mid_gap_eV": 0.49, "growth_for_these_energies": {"favours_the_defect": "most", "chemical_potentials_from_elements_at_0_K_eV": {"Sr": -4.85}, "in_equilibrium_with": ["the phases into which the crystal would decompose, in its place", "O₂ gas at 1000 K and 1 bar", "solid SrO from the Materials Project"]}, "opposite_growth": {"chemical_potentials_from_elements_at_0_K_eV": {"Sr": -0.49}, "in_equilibrium_with": ["the phases into which the crystal would decompose, in its place", "solid BaO from the Materials Project", "solid SrO from the Materials Project", "solid Ba₂O from our own calculations"], "adds_to_formation_energy_eV": 4.36}, "unpaired_electrons": {"-1": 1, "-2": 0}, "capture_of_a_carrier": {"charge_before": -1, "captures": "electron", "zero_phonon_line_eV": 2.66, "relaxation_energy_eV": 0.57, "mean_phonon_energy_meV": 35, "huang_rhys_factor": 16.1, "classical_barrier_to_nonradiative_capture_eV": 1.92, "emission_peak_if_radiative_eV": 2.09, "emission_width_at_300_K_eV": 0.43}}, "structure": {"cell": {"a": 3.813, "b": 5.417, "c": 11.556}, "sites": [["Ba", "4i", 0, 0, 0.3346], ["Sr", "2a", 0, 0, 0], ["O", "2d", 0.5, 0, 0.5], ["O", "4j", 0.5, 0, 0.154]], "relaxed_in": "r²SCAN", "starting_structure": "a calculated one from the Alexandria database"}, "ground_state": {"method": "r²SCAN", "program": "our DFT code", "energy_above_hull_meV_per_atom": 21, "magnetic_order": "none"}, "notes_on_the_results": {"notes": ["Aligned by the mean electrostatic potential, HSE06's valence-band top lies 0.74 eV below r²SCAN's, and its conduction-band bottom 0.31 eV above r²SCAN's, whose gap is 2.50 eV with the supercell's settings. Unless it is said below, a deep level stays put while those edges move, so its depth changes by that edge's shift.", "The level (0/−1) isn't given: a further hole may well be held like the one before it, but this method can't show how deeply. At the level (−1/−2) the hole is localised on a pair of O that were 5.22 Å apart, though it is at the point of spreading. Its energy is taken from the orbital that it empties, in the distorted cell with that orbital filled, since r²SCAN would spread it out, and moves with the valence-band top from r²SCAN to HSE06. It isn't known whether the defect can turn positive.", "At a charge of −2, its 6 nearest O (at first 2.61 to 2.71 Å away) move about 0.35 Å outwards. At a charge of −1 the defect has the localised hole. It is shared by two O, which close from 5.22 to 5.04 Å and hold 45% and 28% of its orbital.", "At a charge of 0 it or the atoms near it can rearrange, but the best such structure that was found misses being stable by 0.15 eV where it comes nearest: one O atom nearby moves 1.0 Å, and then has 1 O at 1.53 Å, while one other O atom moves 1.0 Å.", "These energies put the crystal 21 meV per atom above its competing phases of other formulas, which is within the functional's error, so it is taken as level with them, which narrows the chemical potentials' range or fixes them.", "At a charge of −1 the defect can capture an electron from the conduction-band bottom, which frees 2.66 eV. The atoms then move, by 2.1 amu^½ Å in mass-weighted distance, and give 0.57 eV to phonons, so the emission peaks at 2.09 eV. Of that relaxation, 0.35 eV is the correction for the cell's size, mostly for the ions' polarisation beyond it. The motion and its forces are only those within the cell. By the forces that set off that motion, the phonons' mean energy is 35 meV, and so the Huang–Rhys factor is 16. That makes the band 0.34 eV wide at half its height in the cold, and 0.43 eV at 300 K. The two states' parabolas cross 1.9 eV up, which is the classical barrier to capture without light. Any error in HSE06's gap passes into these energies. Stiff modes rule the phonons' mean energy, so the Huang–Rhys factor is a lower bound. In our tests in GaN, this method's emission peaks were 0.15 to 0.9 eV too low.", "These further numbers aren't settled. A state at a charge of +1 isn't counted, since this method can't put a further, loosely held hole on the same footing as the trapped first one. If it is counted, then by r²SCAN's own states, at +1, 0, −1 and −2, without the trapped one, (+1/0) lies 0.12 eV above the valence-band top, (0/−2) lies 0.37 eV above the valence-band top and the metastable (0/−1) lies 0.58 eV above the valence-band top. A carrier in a wide orbital is counted from its band edge there, and moves with it from r²SCAN to HSE06. The energy of so spread a hole depends on the cell. At its one k-point, the perfect crystal's highest filled level lies 0.03 eV below the valence-band top.", "These numbers aren't settled, and are only for information. With the Fermi level at the valence-band top, the formation energy came out at 3.14 eV or less at a charge of 0. A bound isn't a run's energy, but that of the next charge with a weakly bound carrier added.", "O₂ is taken as no richer than at 1000 K and 1 bar, and all else is at 0 K. With the Fermi level less than 1.53 eV below the conduction-band bottom its energy is below zero, so it would form until it had pushed the Fermi level back.", "Only the nearest neighbours are listed, so longer bonds may be left out. HSE06 often makes so wide a gap too narrow, by a few tenths of an eV or, in the widest, by over 2 eV, so levels may lie further from one edge or both than is given, and one just inside the true gap may be missed. The edges' error also passes into the formation energies of charged states, and of those with a shallow or localised carrier.", "Another form of this crystal is 2 meV per atom lower, so this one may be unstable to a distortion that this supercell can't hold."]}, "run_times": {"this_property": ["Our DFT code, r²SCAN single point (6 atoms, 72 k-points): 7 s on 4 vCPUs (AMD EPYC).", "Our DFT code, HSE06 single point (6 atoms, 72 k-points): 13 s on 16 vCPUs (AMD EPYC).", "Our DFT code, r²SCAN single point with band energies (6 atoms, 144 k-points, bands at 4 k-points): 7 s on 4 vCPUs (AMD EPYC).", "Our DFT code, r²SCAN DFPT Γ-point phonons, permittivity and Born charges with their ground state (6 atoms, 128 k-points, further k-points of its own for the field's response): 13 s on 16 vCPUs (AMD EPYC).", "pydefect, finite-size charge corrections, 19 runs: 1 to 4 s each on 4 vCPUs, summing to 46 s.", "Its runs, timed or not, include those on the perfect crystal, and any on an element, but not those behind its hull of competing phases."]}}